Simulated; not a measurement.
{"formula": "Ag3ZnF8", "space_group": "Cm", "property": "relaxed structure and formation energy", "method": {"name": "r²SCAN", "program": "dft", "known_error": "On oxides and halides in our tests, it missed measured formation enthalpies by 0.07 eV per atom and volumes by 1% on average. Its competing phases and elements may have used any of our builds. Put on one zero, their energies agreed within 0.13 meV per atom in nine of ten, but about one magnetic run in fifty ended in another state."}, "notes": ["A learned potential took the relaxation's first steps, and DFT finished it. No distortion of lower symmetry was looked for, except any that an order of spins or orbitals brings, so the crystal may be unstable against one.", "The hull is built from a list of measured and predicted phases of these elements, in the same method. Most of those were relaxed by a learned potential and then loosely by DFT, which in a few left the potential's cell as it was.", "In our tests the cohesive energies of 22 transition metals missed by 0.4 eV per atom on average, and a compound carries its elements' errors in proportion.", "A label such as Ag1 counts that element's sites, in the structure's order.", "The formation energy is relative to fcc Ag, hcp Zn and F₂ molecules.", "Our list of phases has no other structure of this formula, so none was compared.", "Its gap is called direct or indirect in the zone of the magnetic cell, which is twice as large as the crystal's primitive cell and folds its bands.", "r²SCAN can choose the wrong magnetic order, or give one to a crystal that really has none."], "caution": "Some of these results are doubtful; see the notes after them.", "structure": {"cell": {"a": 14.073, "b": 4.165, "c": 7.075, "beta": 108.55}, "sites": [["Ag", "2a", 0, 0, 0], ["Ag", "2a", 0.1055, 0, 0.6001], ["Ag", "2a", 0.3161, 0, 0.0484], ["Zn", "2a", 0.4061, 0, 0.6266], ["F", "2a", 0.0684, 0, 0.3017], ["F", "2a", 0.141, 0, 0.8987], ["F", "2a", 0.2915, 0, 0.7294], ["F", "2a", 0.3327, 0, 0.3495], ["F", "2a", 0.4874, 0, 0.9628], ["F", "2a", 0.5428, 0, 0.5944], ["F", "2a", 0.8284, 0, 0.0483], ["F", "2a", 0.9277, 0, 0.6814]], "relaxed_in": "r²SCAN", "before_relaxation": {"source": "a calculated one from the Alexandria database", "space_group": "Cm", "cell": {"a": 14.245, "b": 4.247, "c": 7.143, "beta": 107.54}, "sites": [["Ag", "2a", 0, 0, 0], ["Ag", "2a", 0.106, 0, 0.5991], ["Ag", "2a", 0.3137, 0, 0.048], ["Zn", "2a", 0.4058, 0, 0.6256], ["F", "2a", 0.069, 0, 0.3019], ["F", "2a", 0.1384, 0, 0.9022], ["F", "2a", 0.2891, 0, 0.7294], ["F", "2a", 0.3298, 0, 0.349], ["F", "2a", 0.4843, 0, 0.9591], ["F", "2a", 0.542, 0, 0.589], ["F", "2a", 0.8306, 0, 0.0494], ["F", "2a", 0.9254, 0, 0.6767]]}}, "values": {"formation_energy_eV_per_atom": -1.55, "energy_above_hull_meV_per_atom": 94, "cohesive_energy_eV_per_atom": 2.98, "band_gap_eV": 0.53, "gap_is_direct": false, "least_direct_gap_eV": 0.56, "density_g_per_cm3": 4.57, "volume_Å3_per_atom": 16.38, "magnetic_order": "antiferromagnetic", "kind_of_order_is_decided_in_this_method": true, "net_moment_μB_per_formula_unit": 0.0, "dimensions_of_bonding": 3, "is_polar": true, "nearest_neighbours_Å": {"Zn–F": 1.9, "Ag–F": 2.01}, "neighbours": {"Ag1": "6 F at 2.04 to 2.54 Å [AgF₆ octahedron, uneven bonds, angles 81 to 99°]", "Ag2": "6 F (2 at 2.01 and 4 at 2.26 to 2.74 Å, the nearest two 179° apart)", "Ag3": "6 F (5 at 2.07 to 2.35 and 1 at 2.67 Å)", "Zn": "6 F at 1.90 to 2.29 Å [ZnF₆ octahedron, uneven bonds, angles 79 to 101°]", "F1": "2 Ag at 2.01 and 2.04 Å (168° apart)", "F2": "3 Ag (1 at 2.01, 1 at 2.31 and 1 at 2.35 Å)", "F3": "1 Zn at 1.97 Å and 2 Ag at 2.17 and 2.48 Å", "F4": "1 Zn at 1.90 Å and 1 Ag at 2.07 Å (Zn–F–Ag 155°)", "F5": "3 Ag (2 at 2.10 and 1 at 2.67 Å) and 1 Zn at 2.29 Å", "F6": "1 Zn at 2.01 Å and 2 Ag at 2.26 Å", "F7": "3 Ag (2 at 2.09 and 1 at 2.54 Å, the nearest two 171° apart)", "F8": "2 Zn at 2.12 Å and 2 Ag at 2.16 and 2.74 Å"}, "shortest_distances_of_other_pairs_Å": {"Ag–Zn": 3.29, "Ag–Ag": 3.42}, "lowest_mixture_of_other_formulas": [{"formula": "AgF2", "space_group": "Pbca", "share_of_atoms": 0.75, "formation_energy_eV_per_atom": -1.328, "structure_is_from": "the Materials Project"}, {"formula": "ZnF2", "space_group": "P4_2/mnm", "share_of_atoms": 0.25, "formation_energy_eV_per_atom": -2.591, "structure_is_from": "the Materials Project"}], "energy_above_that_mixture_meV_per_atom": 94}, "notes_on_the_results": {"notes": ["Through its 6 F, Ag1 shares edges with 3 Ag and 2 Zn, and corners with 4 Ag (Ag–F–Ag 138 to 168°). Through its 6 F, Ag2 shares edges with 2 Ag and 2 Zn, and corners with 3 Ag (Ag–F–Ag 135 to 168°) and 1 Zn. Through its 6 F, Ag3 shares edges with 3 Ag and 1 Zn, and corners with 3 Ag (Ag–F–Ag 138 to 171°) and 1 Zn. Through its 6 F, Zn shares edges with 5 Ag, and corners with 2 Ag and 2 Zn (Zn–F–Zn 158°).", "Without a U, the gap in r²SCAN of a compound with moments on an open d shell can be several times too narrow."]}, "run_times": {"relaxation_and_ground_state": ["The learned potential PET-MAD, first guess at the structure, which DFT may not use (12 atoms): 12 s on 4 vCPUs (Intel Xeon).", "r²SCAN single point (12 atoms, 60 k-points, spin-polarised): 4.0 min on 4 vCPUs (AMD EPYC).", "r²SCAN single point, 4 runs (24 atoms, 64 k-points, spin-polarised, light settings): 48 to 55 s each on 16 vCPUs (AMD EPYC), summing to 3.4 min.", "r²SCAN relaxation, 2 runs (spin-polarised): 45 s (24 atoms, 48 k-points, 8 steps) and 56 s (12 atoms, 225 k-points, 7 steps) on 16 vCPUs (AMD EPYC).", "r²SCAN single point (12 atoms, 128 k-points, light settings): 18 s on 4 vCPUs (AMD EPYC).", "r²SCAN single point, 20 runs (spin-polarised): from 10 s (12 atoms, 128 k-points, light settings) to 50 s (24 atoms, 100 k-points) on 16 vCPUs (AMD EPYC), summing to 6.0 min.", "r²SCAN single point with band energies, 2 runs (24 atoms, 100 k-points, spin-polarised): 62 s (bands at 68 k-points) and 1.9 min (bands at 204 k-points) on 16 vCPUs (AMD EPYC).", "Together these used 4.0 vCPU-hours."]}}